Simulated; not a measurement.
{"formula": "NaSb2F7·H2O", "space_group": "P2_1/c", "property": "Mössbauer parameters", "of": {"nucleus": "121Sb"}, "method": {"name": "r²SCAN", "program": "dft", "known_error": "In our tests its isomer shifts missed 16 measured ones by 0.5 mm/s on average, and its quadrupole couplings missed 83 measured ones of various elements, three of them Sb's, by 10% in the median."}, "notes": ["The parameters are for atoms at rest. Velocities are for the γ ray of 37.13 keV. The coupling is eQVzz, for the ground level's tabulated quadrupole moment Q of −543 mb (Stone, IAEA, INDC(NDS)-0833, 2021). A site's number counts its element's sites in the structure's order.", "The isomer shift is against InSb, from the density at the nucleus by a straight line that is fitted to the measured shifts of 16 sites. In our tests that line put InSb itself at +0.47 mm/s, and not at zero. How well it ranks similar crystals hasn't been tested.", "Spin–orbit coupling is left out, which can move the gradients at and beside Sb. In our tests it moved some heavy elements' by next to nothing, and Bi's in Bi₂Se₃ by over half.", "The remaining notes are on the crystal's structure and ground state.", "The gap of a halide in r²SCAN is typically 25 to 35% too narrow, by our tests."], "values": {"sites": {"Sb1": {"isomer_shift_mm_per_s": -5.91, "quadrupole_coupling_mm_per_s": 16.39, "Vzz_1e21_V_per_m2": -37.4, "asymmetry": 0.15, "Vzz_axis": "at 39° to its shortest bond (to F)"}, "Sb2": {"isomer_shift_mm_per_s": -6.51, "quadrupole_coupling_mm_per_s": 15.3, "Vzz_1e21_V_per_m2": -34.9, "asymmetry": 0.06, "Vzz_axis": "at 40° to its shortest bond (to F)"}}, "mean_isomer_shift_mm_per_s": -6.21}, "structure": {"cell": {"a": 5.338, "b": 9.457, "c": 13.517, "beta": 96.22}, "sites": [["Na", "4e", 0.2383, 0.0615, 0.4249], ["Sb", "4e", 0.2161, 0.6638, 0.5236], ["Sb", "4e", 0.3779, 0.2006, 0.7086], ["O", "4e", 0.0623, 0.5035, 0.2127], ["H", "4e", 0.0388, 0.531, 0.7367], ["H", "4e", 0.1571, 0.5835, 0.2437], ["F", "4e", 0.008, 0.1766, 0.8727], ["F", "4e", 0.0915, 0.6461, 0.9888], ["F", "4e", 0.1061, 0.1035, 0.0615], ["F", "4e", 0.2953, 0.7137, 0.3199], ["F", "4e", 0.425, 0.5445, 0.7289], ["F", "4e", 0.4299, 0.1025, 0.5812], ["F", "4e", 0.4667, 0.7131, 0.1349]], "relaxed_in": "r²SCAN", "starting_structure": "a calculated one from the Materials Project"}, "ground_state": {"method": "r²SCAN", "program": "dft", "energy_above_hull_meV_per_atom": 0, "magnetic_order": "none"}, "notes_on_the_results": {"notes": ["By Löwdin's projections, Sb1's valence shell holds 1.76 s and 1.53 p electrons, of which the p orbital along the axis of Vzz holds 0.69 electrons, and the two across it 0.42 each on average; Sb2's valence shell holds 1.78 s and 1.51 p electrons, of which the p orbital along the axis of Vzz holds 0.66 electrons, and the two across it 0.42 each on average. These counts move charge from anions to cations, so they compare only between sites with like neighbours, and to about 0.03 electron. In our tests such counts followed large changes of a gradient, but not always those of about 10%. In a few test crystals an s electron was worth about −19 mm/s of shift, and a p electron +1."]}, "run_times": {"this_property": ["r²SCAN single point with electric field gradients (52 atoms, 72 k-points): 27 s on 16 vCPUs (AMD EPYC).", "r²SCAN single point (52 atoms, 72 k-points): 40 s on 16 vCPUs (AMD EPYC).", "Together these used 18 vCPU-minutes."]}}